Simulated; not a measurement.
{"formula": "Sr4PdPt", "space_group": "P4/mmm", "property": "Bader charges", "method": {"name": "r²SCAN, with Bader's analysis of the density", "program": "our DFT code", "known_error": "In our tests on over 100 crystals, our DFT code's and VASP's mean charges of an element differed by 0.01 e in the median, and by about 0.3 e at most, in perchlorates, where our DFT code's match a calculation with all the electrons."}, "notes": ["A Bader charge is not an oxidation state: in a salt it's usually smaller, and in an alloy it also counts how the atoms share the space.", "Our own script averages the atoms' charges, and gives any maximum of the density on a bond between two like atoms of a non-metal or metalloid to those atoms.", "Electrons between the atoms, as in an electride, count as an atom's unless the density has a maximum there.", "The values leave out spin–orbit coupling."], "values": {"mean_charges_e": {"Sr": 1.19, "Pd": -2.28, "Pt": -2.48}, "mean_basin_volumes_Å3": {"Sr": 24.3, "Pd": 52.1, "Pt": 53.4}}, "structure": {"cell": {"a": 5.231, "c": 7.405}, "sites": [["Sr", "4i", 0, 0.5, 0.2531], ["Pd", "1a", 0, 0, 0], ["Pt", "1d", 0.5, 0.5, 0.5]], "relaxed_in": "r²SCAN", "starting_structure": "a calculated one from the Alexandria database"}, "ground_state": {"method": "r²SCAN", "program": "our DFT code", "energy_above_hull_meV_per_atom": 28, "magnetic_order": "none"}, "notes_on_the_results": {"notes": ["The remaining notes are on the crystal's structure and ground state.", "Spin–orbit coupling takes the ground state's density of states at the Fermi level from 0.15 to 0.11 per eV per atom."]}, "run_times": {"this_property": ["Our DFT code, r²SCAN single point with Bader charges (6 atoms, 490 k-points): 16 s on 4 vCPUs (AMD EPYC)."]}}